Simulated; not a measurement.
{"formula": "C11H9ClN2O4", "space_group": "P-1", "property": "spin–orbit splittings at the band edges", "method": {"name": "r²SCAN with spin–orbit coupling", "program": "dft", "known_error": "In our tests on 11 semiconductors with no atom heavier than tellurium, r²SCAN's split-off energies were typically 5% under the measured ones (in Carrier and Wei, arXiv:cond-mat/0403409), while its gaps are usually too narrow, and its spin splittings have had only one test against measurement (Sakano et al., arXiv:1205.3005)."}, "notes": ["The bands, and so the gap, were made self-consistent with spin–orbit coupling, with no atom moved.", "The crystal has an inversion, which with time reversal keeps every level twofold, so no band's spins are split.", "Coordinates of k are in the reciprocal axes of the conventional cell."], "caution": "The crystal's structure or ground state is in some doubt; see the notes after the results.", "structure": {"cell": {"a": 7.49, "b": 7.184, "c": 11.179, "alpha": 107.3, "beta": 98.57, "gamma": 104.9}, "sites": [["C", "2i", 0.035, 0.3974, 0.1834], ["C", "2i", 0.0353, 0.2064, 0.9541], ["C", "2i", 0.078, 0.0679, 0.7335], ["C", "2i", 0.1172, 0.0126, 0.317], ["C", "2i", 0.12, 0.3232, 0.0889], ["C", "2i", 0.1363, 0.5215, 0.3126], ["C", "2i", 0.1501, 0.1683, 0.8656], ["C", "2i", 0.1625, 0.8701, 0.1011], ["C", "2i", 0.17, 0.62, 0.822], ["C", "2i", 0.2335, 0.9798, 0.2321], ["C", "2i", 0.3403, 0.5854, 0.3778], ["H", "2i", 0.1758, 0.1001, 0.4189], ["H", "2i", 0.1743, 0.0477, 0.6711], ["H", "2i", 0.232, 0.5634, 0.8932], ["H", "2i", 0.2629, 0.851, 0.0422], ["H", "2i", 0.2604, 0.777, 0.8414], ["H", "2i", 0.2728, 0.3622, 0.1192], ["H", "2i", 0.3542, 0.5561, 0.4686], ["H", "2i", 0.4153, 0.5018, 0.3169], ["H", "2i", 0.4087, 0.7501, 0.401], ["O", "2i", 0.0462, 0.7043, 0.4892], ["O", "2i", 0.1738, 0.4942, 0.6964], ["O", "2i", 0.4254, 0.1835, 0.9975], ["O", "2i", 0.4521, 0.3336, 0.8562], ["N", "2i", 0.0182, 0.5863, 0.3787], ["N", "2i", 0.3568, 0.2348, 0.9104], ["Cl", "2i", 0.4782, 0.0879, 0.2939]], "relaxed_in": "r²SCAN+rVV10", "starting_structure": "a measured one from the Crystallography Open Database"}, "values": {"r²SCAN_gap_without_the_coupling_eV": 1.43, "r²SCAN_gap_with_the_coupling_eV": 1.43, "valence_top_at": "zone-boundary point k = (0.5, 0, 0)", "conduction_bottom_at": "zone-boundary point k = (0, 0, 0.5)", "valence_spin_splitting_meV": 0, "valence_spin_splitting_coefficient_α_eV_Å": 0, "conduction_spin_splitting_meV": 0, "conduction_spin_splitting_coefficient_α_eV_Å": 0}, "ground_state": {"method": "r²SCAN+rVV10", "program": "dft", "energy_above_hull_meV_per_atom": 510, "magnetic_order": "none"}, "notes_on_the_results": {"notes": ["Without the coupling, neither edge is a threefold level that lies clear of the other bands, so no split-off energy is given.", "The remaining notes are on the crystal's structure and ground state.", "Its volume ends 7% smaller and its cell's b ends 7% shorter than in the measured structure from which it began. The calculation leaves out thermal and zero-point expansion.", "In our tests on crystals of molecules, so narrow a gap in r²SCAN+rVV10 was typically 25 to 40% narrower than HSE06's, which may itself be too narrow."]}, "run_times": {"this_property": ["r²SCAN single point, 2 runs (54 atoms): 10 s (18 k-points) and 12 s (90 k-points) on 16 vCPUs.", "r²SCAN single point with band energies, 2 runs (54 atoms, 18 k-points): 11 s (bands at 30 k-points) and 22 s (bands at 108 k-points) on 16 vCPUs (AMD EPYC).", "r²SCAN+SOC single point with band energies (54 atoms, 18 k-points, with a search for the band edges over many further k-points): 31 s on 16 vCPUs (Intel Xeon).", "Together these used 23 vCPU-minutes."]}}